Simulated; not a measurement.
{"formula": "PrPtSn", "space_group": "Pnma", "property": "optical response and colour of a metal", "method": {"name": "r²SCAN", "program": "our DFT code", "known_error": "In our tests on 21 metals, its reflectance near 633 nm missed the measured one by 4 percentage points in the median, but by 19 to 28 in copper, TiN and AuAl₂, and in an earlier test by 38 in VN."}, "notes": ["The spectrum is that of independent particles, without local fields or spin–orbit coupling. The free electrons' damping isn't calculated, but taken as 0.1 eV. The transitions between bands are smeared by 0.1 eV, and their lifetimes, which would smooth peaks and dips, are left out.", "A reflectance is a flat surface's at normal incidence, and the colour is that of its mirror reflection in daylight. They and ε are means over polarisations. The film is free-standing and has that mean ε, and the sunlight is AM1.5G. The sphere is far smaller than the wavelength, and a value for a range is a mean over photon energy. The dip is the lowest clear local minimum from 390 to 750 nm, and its place is only rough.", "The 4f electrons of Pr are held in the core, so every transition from or to them is missing.", "The lowest plasmon is taken as the first energy at which ε₁ rises through zero with an ε₂ under 2, or under 5 if that zero is sharp. The strongest peak of energy loss can lie far higher. Over 8 eV ε₁ often grazes zero, so the plasmon can be many eV wide, and another zero could have counted. Its energy hasn't been tested against measurement.", "The remaining notes are on the crystal's structure and ground state.", "Pr is calculated as trivalent, with its 4f electrons held in the core, so their moment and levels are left out. Its PAW file is pslibrary's, regenerated with an added f projector that was set by agreement with VASP.", "The ground state's values with spin–orbit coupling are our DFT code's without it, plus the changes that VASP finds in r²SCAN, since our DFT code can't add it with our PAW files that hold 4f electrons in the core."], "values": {"unscreened_plasma_energy_of_free_electrons_eV": 3.42, "least_unscreened_plasma_energy_over_polarisations_eV": 2.83, "polarisation_of_plasmon_and_onset": "along b", "lowest_plasmon_eV": 13.46, "interband_onset_eV": null, "reflectance_percent": {"450 nm": 41, "550 nm": 41, "633 nm": 47, "650 nm": 49}, "permittivity_at_633_nm": {"ε1": 0.45, "ε2": 12}, "dip_in_reflectance": {"wavelength_nm": 410, "reflectance_percent": 39}, "interband_ε2": {"0.5 eV": 40, "0.75 eV": 27, "1 eV": 26, "1.25 eV": 24, "1.5 eV": 18, "2 eV": 12, "3 eV": 10, "5 eV": 9.3}, "colour_CIELAB": {"L*": 71, "a*": 2, "b*": 2, "C*": 3}, "sunlight_absorbed_by_an_opaque_piece_percent": 49, "daylight_through_a_10_nm_film_percent": 35, "width_of_hyperbolic_range_eV": 0.0, "absorption_of_a_small_sphere_in_water_um2_per_um3": {"400 to 700 nm": 17, "700 to 1350 nm": 6.7}, "mean_interband_ε2_from_800_to_2500_nm": 26}, "structure": {"cell": {"a": 7.531, "b": 4.648, "c": 8.08}, "sites": [["Pr", "4c", 0.0132, 0.25, 0.1951], ["Pt", "4c", 0.2927, 0.25, 0.9093], ["Sn", "4c", 0.1761, 0.25, 0.5842]], "relaxed_in": "r²SCAN", "starting_structure": "a calculated one from the Materials Project"}, "ground_state": {"method": "r²SCAN", "program": "our DFT code", "energy_above_hull_meV_per_atom": 0, "magnetic_order_without_4f_moments": "none"}, "notes_on_the_results": {"notes": ["The free electrons' plasma energy is 3.42 eV (2.8 along a, 4.3 along b and 3.0 along c). The plasmon is given for light polarised along b, where the crystal conducts best. That polarisation's ε₁ first rises through zero at 2.00 eV, but with an ε₂ of 8.5 that is too damped to count as a plasmon. The lowest zero that is sharp, or has little loss, is the plasmon at 13.46 eV.", "For light polarised along b, the ε₂ of the transitions between bands is already over 1 at 0.3 eV, the lowest energy that is looked at, so no onset is given. A clear window, in which it stays under 1 just above the plasmon, is looked for only where the plasmon lies under 5 eV.", "At 633 nm, by axis, ε is −3.8 + 13i along a, −0.76 + 9.0i along b and 6.0 + 15i along c. Depending on the polarisation, it reflects 54% along a, 42% along b and 44% along c, a contrast of 11 points by the unrounded values.", "The absorption of a small sphere of it in water has no strong, clear peak between 0.5 and 5 eV, but rises to 55 μm² per μm³ by 5 eV. The sphere's plasmon needs ε₁ near −3.5 and a small ε₂.", "From 0.73 eV to 2.33 eV, ε₁ is negative for one polarisation and positive for another, and that is the widest of several such stretches. But to count as hyperbolic it has to be larger in size than ε₂ in both, and no such range is 0.05 eV wide. Within that stretch it comes nearest at 0.83 eV, where ε is 8.5 + 23i along a, −12 + 33i along b and −7.1 + 28i along c."]}, "run_times": {"this_property": ["Our DFT code, r²SCAN single point with independent-particle optics (12 atoms, 224 k-points, 112-point k-mesh for the optics, 207 bands, k·p interpolation between the k-points): 4.1 min on 4 vCPUs (AMD EPYC)."]}}